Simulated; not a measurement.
{"fragment": "CH3CH2C", "formula": "C3H5", "face": "θ-CuAl₂(101)", "about": "Part of a network of reactions for the thermal atomic layer deposition of CuAl2 on itself. The slab was cut from the crystal at rev-vdW-DF2's lattice (a = 6.044, c = 4.870 Å), and is 6.3 Å thick, with its lowest 42% of atoms held and Al and Cu outermost. In rev-vdW-DF2 its surface energy is 20% above that of the lowest face that was tried, (001), at chemical potentials midway between those of the film's equilibria with its two neighbouring solids. In rev-vdW-DF2's tests of this slab with Cl, CO and an adatom, a finer k-mesh than the energies' moved an energy of adsorption by up to 0.03 eV (2.5%), a wider cell (where the site was the same) by 0.01 eV (1.1%), and more held layers by 0.11 eV (10.4%), where the percentages are of those energies' mean size. By rev-vdW-DF2's static energies this ending would take up more Al even at the film's Al-poor limit, so a lone fragment here binds to a face that would probably be partly covered. The film is taken to be this form of the crystal, though it may grow in another, or be amorphous.", "method": "Plane-wave PAW DFT. rev-vdW-DF2 made the structures and vibrations, from starts that learned potentials proposed, and r²SCAN+rVV10, optB88-vdW and RPBE are single points on those structures. optB88-vdW is close kin to rev-vdW-DF2, so their agreement shows little, and RPBE has no dispersion, so it binds large fragments too weakly. A star marks what is adsorbed. Each fragment is alone in its cell on a clean face, where a film that grows is crowded and rough. Energies are electronic, with no zero-point energy unless they say so. The slab is Al48Cu24, with its lowest 30 atoms held, in a cell of 1.41 nm² by 22.5 Å, with a dipole correction. Its k-mesh is 2×2 shifted for structures and 3×3 shifted for energies, which are extrapolated from a Gaussian smearing of 0.2 eV. Each energy had a search for lower electronic states. rev-vdW-DF2's also tested for a magnet, and the other methods have spin only where it found one. Free molecules and solids were relaxed in rev-vdW-DF2 too, in cells and meshes of their own, and each method has one cutoff for them and the slab. Atoms count as bonded within 1.22 times the sum of their covalent radii plus 0.1 Å, and hollows of different stacking aren't told apart. Wavenumbers are with the slab held still, so by the reduced mass the stretch of a bond to one of its atoms is too low, by up to about half where that atom is much the lighter.", "search": "The learned potential PET-MAD relaxed 112 starts, which were made by docking it at random sites. It then tried 64 changes to the lowest. Another learned potential relaxed 144 more starts. DFT relaxed 5 of the proposed structures.", "known_errors": ["Against 9 binding energies of H, O and small molecules on Ru, Rh and Ir, derived from measurements, the mean absolute error was 0.33 eV (29% of the mean size) in rev-vdW-DF2, 0.49 (43%) in r²SCAN+rVV10, 0.33 (29%) in optB88-vdW and 0.29 (25%) in RPBE. In rev-vdW-DF2, all of them were too strong. RPBE's error is mostly that of NH₃ and two alkanes, which it binds too weakly or not at all. In rev-vdW-DF2, 7 differences between them of over 0.2 eV (0.61 on average) were 25% off, and 100% had the right sign. So rev-vdW-DF2 missed our pass mark (0.2 eV and 25%, with differences under 50% off and 85% right in sign). Trends between faces are barely tested. No measured case had a halogen, a precursor or a large ligand, or was on Mo or a compound.", "A random 75 early fragments were searched again, about three times as hard and from another seed. In rev-vdW-DF2 that found a state over 0.1 eV lower (3% of a mean formation energy) in 6 of them, by at most 0.8 eV. The larger ones among them had had about 50 to 65 starts on PET-MAD, where later ones have 112."], "first_starts_that_became_something_else_on_PET-MAD": {"CH3CHCH*": 1, "CH3CCH* + H*": 1}, "formation_energy_eV": {"reaction": "3 CH4(g) → CH3CH2C* + 3.5 H2(g)", "rev-vdW-DF2": 2.95, "r²SCAN+rVV10": 3.19, "optB88-vdW": 2.88, "RPBE": 3.77, "range": "0.89 eV, 28% of their mean size (0.31 eV without RPBE)", "signs": "agree"}, "in_rev-vdW-DF2": {"bonded": "C to 2 Al and 1 Cu", "bonds_to_the_slab_Å": {"C1–Cu(s)": [1.96], "C1–Al(s)": [1.97, 1.99]}, "own_bonds_Å": {"C1–C2": 1.51, "C2–H3": 1.11, "C2–H4": 1.11, "C2–C5": 1.53, "C5–H6": 1.1, "C5–H7": 1.1, "C5–H8": 1.1}, "bader_charge_e": -1.53, "bader_charges_e": {"C1": -1.58, "C2": 0.08, "H3": -0.01, "H4": -0.01, "C5": 0.03, "H6": -0.01, "H7": -0.02, "H8": -0.01}, "work_function_eV": {"clean": 4.6, "with_it": 4.46}, "d_band_centre_of_the_bonded_atoms_when_clean_eV": -3.3, "largest_move_of_a_slab_atom_Å": 0.25, "wavenumbers_cm-1": "49 84 140 234 264 379 426 536 761 902 1032 1032 1068 1232 1267 1349 1410 1435 1440 2882 2904 2922 2984 3003", "poses_and_their_eV_above_it_on_the_structures_mesh": [["C to 3 Al and 1 Cu", -0.01], ["C to 2 Al and 1 Cu", 0.0], ["C to 2 Al and 1 Cu", 0.02]], "structure_Å": "C1 0.00 0.00 0.87; C2 -0.31 0.09 2.34; H3 -1.34 0.46 2.48; H4 -0.30 -0.93 2.78; C5 0.65 0.98 3.13; H6 0.63 2.01 2.75; H7 1.69 0.61 3.04; H8 0.39 1.00 4.20; Al(s) -1.04 -1.00 -0.50; Cu(s) 0.04 1.58 -0.29; Al(s) 1.70 -0.51 0.02"}, "run_times": ["a search for a fragment's poses with the learned potential PET-MAD (80 atoms): 720 s on 16 vCPUs (Intel Xeon).", "relaxations with a learned potential, and not DFT (80 atoms): 36 s on one shared H100.", "rev-vdW-DF2 relaxation of a slab, 6 runs (72 to 80 atoms): 53 to 198 s each on 16 vCPUs (AMD EPYC, Intel Xeon).", "rev-vdW-DF2 single point on a slab, with a search for lower electronic states, 4 runs (72 to 80 atoms): 18 to 276 s each on 16 vCPUs (AMD EPYC, Intel Xeon).", "r²SCAN+rVV10 single point on a slab, with a search for lower electronic states, 2 runs (72 to 80 atoms): 152 to 171 s each on 16 vCPUs (AMD EPYC, Intel Xeon).", "optB88-vdW single point on a slab, with a search for lower electronic states, 2 runs (72 to 80 atoms): 28 to 36 s each on 16 vCPUs (AMD EPYC).", "RPBE single point on a slab, with a search for lower electronic states, 2 runs (72 to 80 atoms): 21 to 38 s each on 16 vCPUs (AMD EPYC).", "rev-vdW-DF2 force constants of an adsorbate by finite differences in the DFT code, 2 runs (80 atoms): 363 to 517 s each on 16 vCPUs (AMD EPYC, Intel Xeon)."]}